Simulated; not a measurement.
{"formula": "CaHAsO4", "space_group": "P2/c", "property": "Bader charges", "method": {"name": "r²SCAN, with Bader's analysis of the density", "program": "our DFT code", "known_error": "In our tests on over 100 crystals, our DFT code's and VASP's mean charges of an element differed by 0.01 e in the median, and by about 0.3 e at most, in perchlorates, where our DFT code's match a calculation with all the electrons."}, "notes": ["A Bader charge is not an oxidation state: in a salt it's usually smaller, and in an alloy it also counts how the atoms share the space.", "Our own script averages the atoms' charges, and gives any maximum of the density on a bond between two like atoms of a non-metal or metalloid to those atoms.", "The remaining notes are on the crystal's structure and ground state.", "The gap in r²SCAN is typically 20 to 30% too narrow, by our tests."], "values": {"mean_charges_e": {"Ca": 1.67, "H": 0.64, "As": 2.83, "O": -1.29}, "mean_basin_volumes_Å3": {"Ca": 12.8, "H": 1.1, "As": 7.2, "O": 15.4}}, "structure": {"cell": {"a": 4.756, "b": 6.424, "c": 5.428, "beta": 90.34}, "sites": [["Ca", "2e", 0, 0.2066, 0.25], ["H", "2b", 0.5, 0.5, 0], ["As", "2f", 0.5, 0.7919, 0.25], ["O", "4g", 0.2522, 0.0828, 0.9077], ["O", "4g", 0.3244, 0.3718, 0.5485]], "relaxed_in": "r²SCAN", "starting_structure": "a calculated one from the Open Quantum Materials Database"}, "ground_state": {"method": "r²SCAN", "program": "our DFT code", "energy_above_hull_meV_per_atom": 36, "magnetic_order": "none"}, "run_times": {"this_property": ["Our DFT code, r²SCAN single point with Bader charges (14 atoms, 240 k-points): 46 s on 4 vCPUs (Intel Xeon)."]}}